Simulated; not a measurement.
{"formula": "NiIr3", "space_group": "Cmmm", "property": "relaxed structure and formation energy", "method": {"name": "r²SCAN", "program": "our DFT code", "known_error": "On magnetic metals in our tests, it missed measured formation enthalpies by 0.08 eV per atom and volumes by 2% on average. Its competing phases and elements may have used any of our builds. Put on one zero, their energies agreed within 0.13 meV per atom in nine of ten, but about one magnetic run in fifty ended in another state."}, "notes": ["A learned potential took the relaxation's first steps, and DFT finished it. No distortion of lower symmetry was looked for, except any that an order of spins or orbitals brings, so the crystal may be unstable against one.", "The values with spin–orbit coupling rest on a further run, with no atom moved and the spins started along c. All the others leave it out. In our tests on six compounds, our DFT code and VASP differed by 0.01 eV per atom on average in the coupling's effect on the formation energy.", "The hull is built from a list of measured and predicted phases of these elements, in the same method. Most of those were relaxed by a learned potential and then loosely by DFT, which in a few left the potential's cell as it was.", "In our tests the cohesive energies of 22 transition metals missed by 0.4 eV per atom on average, and a compound carries its elements' errors in proportion.", "The states at the Fermi level are averaged over about 0.1 eV.", "A label such as Ir1 counts that element's sites, in the structure's order.", "The formation energy is relative to ferromagnetic fcc Ni and fcc Ir.", "r²SCAN can give a metal moments that are too large, or that the real one lacks, and can choose the wrong order."], "structure": {"cell": {"a": 5.33, "b": 7.597, "c": 2.683}, "sites": [["Ni", "2a", 0, 0, 0], ["Ir", "2b", 0.5, 0, 0], ["Ir", "4f", 0.25, 0.25, 0.5]], "relaxed_in": "r²SCAN", "before_relaxation": {"source": "a calculated one from the Alexandria database", "space_group": "Cmmm", "cell": {"a": 5.372, "b": 7.579, "c": 2.717}, "sites": [["Ni", "2a", 0, 0, 0], ["Ir", "2b", 0.5, 0, 0], ["Ir", "4f", 0.25, 0.25, 0.5]]}}, "values": {"formation_energy_eV_per_atom": 0.04, "energy_above_hull_meV_per_atom": 51, "cohesive_energy_eV_per_atom": 6.47, "band_gap_eV": 0.0, "states_at_fermi_level_per_eV_per_atom": 0.92, "unenhanced_sommerfeld_coefficient_mJ_per_K2_per_mol_of_atoms": 2.16, "density_g_per_cm3": 19.42, "volume_Å3_per_atom": 13.58, "magnetic_order": "ferromagnetic", "kind_of_order_is_decided_in_this_method": true, "net_moment_μB_per_formula_unit": 2.16, "formation_energy_with_spin_orbit_eV_per_atom": 0.029, "band_gap_with_spin_orbit_eV": 0.0, "states_at_fermi_level_with_spin_orbit_per_eV_per_atom": 0.98, "dimensions_of_bonding": 3, "is_polar": false, "nearest_neighbours_Å": {"Ir–Ir": 2.67, "Ni–Ir": 2.67}, "neighbours": {"Ni": "10 Ir (2 at 2.67 and 8 at 2.68 Å) and 2 Ni at 2.68 Å [cuboctahedron]", "Ir1": "2 Ni at 2.67 Å and 10 Ir at 2.68 Å [cuboctahedron]", "Ir2": "8 Ir (2 at 2.67 and 6 at 2.68 Å) and 4 Ni at 2.68 Å [cuboctahedron]"}, "lowest_mixture_of_other_formulas": [{"formula": "NiIr", "space_group": "I4_1/amd", "share_of_atoms": 0.5, "formation_energy_eV_per_atom": -0.021, "structure_is_from": "Alexandria"}, {"formula": "Ir", "share_of_atoms": 0.5}], "energy_above_that_mixture_meV_per_atom": 51}, "notes_on_the_results": {"notes": ["Another structure of this formula, one from the Materials Project in space group I4/mmm, lies 32 meV per atom below the crystal. That structure has a formation energy of 0.008 eV per atom and 13.4 Å³ per atom, and is listed with 4 atoms in its primitive cell. On its own mesh of k-points, that structure's gap is zero in r²SCAN."]}, "run_times": {"relaxation_and_ground_state": ["The learned potential PET-OMat, first guess at the structure, which DFT may not use (4 atoms): 10 s on 4 vCPUs (AMD EPYC).", "Our DFT code, r²SCAN single point, 10 runs: from 8 s (4 atoms, 144 k-points, spin-polarised) to 28 s (8 atoms, 432 k-points, spin-polarised, light settings) on 4 vCPUs, summing to 2.9 min.", "Our DFT code, r²SCAN single point, 5 runs (8 atoms, spin-polarised): from 5 s (432 k-points, light settings) to 24 s (1,960 k-points) on 16 vCPUs, summing to 70 s.", "Our DFT code, r²SCAN relaxation, 6 runs (spin-polarised): from 8 s (4 atoms, 704 k-points, 4 steps) to 45 s (8 atoms, 1,960 k-points, 4 steps) on 16 vCPUs, summing to 2.1 min.", "Our DFT code, r²SCAN single point with band energies (4 atoms, 3,920 k-points, bands at 580 k-points, spin-polarised): 13 s on 16 vCPUs (AMD EPYC).", "Our DFT code, r²SCAN single point with density of states (4 atoms, 2,662 k-points, spin-polarised): 20 s on 16 vCPUs (Intel Xeon).", "Our DFT code, r²SCAN+SOC single point with density of states (4 atoms, 2,662 k-points): 26 s on 16 vCPUs (AMD EPYC).", "Together these used 80 vCPU-minutes."]}}